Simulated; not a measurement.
{"formula": "BiVO4", "space_group": "C2", "property": "large polarons", "method": {"name": "r²SCAN, by Fröhlich's model and Feynman's solution of it, from the band masses, the Born charges and the vibrations at Γ", "program": "dft", "known_error": "In our tests on six simple semiconductors and halides, the electrons' coupling lay within 20% of the value that follows from measurements in five (listed by Devreese, arXiv:cond-mat/0004497) and was half of it in CuCl (whose measured phonon we took from memory), and holes, edges of d or f bands and compounds of Pb, Bi or Po weren't tested."}, "notes": ["Spin–orbit coupling is left out. Where an edge is made of the levels of Bi, other than s levels, it can change that carrier's mass severalfold, and the other values change with the mass.", "Masses are in electron masses, at the polar phonons' energy from each band edge, and α is the Fröhlich coupling. The model leaves out short-range forces, which can trap a carrier whatever its α.", "Here k is in the reciprocal vectors of the cell that is given.", "The remaining notes are on the crystal's structure and ground state.", "With spin–orbit coupling a gap in r²SCAN is usually too narrow, so it needn't be nearer the real one than the gap without."], "values": {"electron_frohlich_coupling": 3.0, "electron_polaron_binding_meV": 170, "electron_polaron_mass_m_e": 2.6, "hole_frohlich_coupling": null, "hole_polaron_binding_meV": null, "hole_polaron_mass_m_e": null, "mean_longitudinal_polar_phonon_meV": 55}, "structure": {"cell": {"a": 7.734, "b": 5.485, "c": 5.263, "beta": 123.84}, "sites": [["Bi", "2a", 0, 0, 0], ["V", "2b", 0, 0.4327, 0.5], ["O", "4c", 0.1212, 0.2621, 0.8354], ["O", "4c", 0.193, 0.6101, 0.5433]], "relaxed_in": "r²SCAN", "starting_structure": "a calculated one from the Materials Project"}, "ground_state": {"method": "r²SCAN", "program": "dft", "energy_above_hull_meV_per_atom": 51, "magnetic_order": "none"}, "notes_on_the_results": {"notes": ["ε∞ is 4.53 and ε₀ is 17.3, and 1/ε∞ − 1/ε₀, as a mean over directions, is 0.154. The longitudinal polar modes that screen most lie between 23 and 113 meV. One mean stands for them only roughly.", "Electrons, at the zone-boundary point k = (1, 0, −0.5): the conductivity mass is 1.3, and α uses ⟨√m⟩² = 1.4. Summed over the polar modes, α is 3.00, and with a mean phonon of 54 meV the length √(ħ/2mω) is 7.2 Å. The polaron is bound by 170 meV, and its mass is 2.6.", "Holes, at the zone-boundary point k = (1, 0, −0.5): the conductivity mass is 2.1, and α uses ⟨√m⟩² = 3.4. Summed over the polar modes, α is 4.76, and with a mean phonon of 55 meV the length √(ħ/2mω) is 4.5 Å. The polaron is bound by 281 meV, and its mass is 57. With the band's anisotropy, the coupling is taken to add to the polaron's mass as α = 7.81 would in a round band. By direction and band, the masses run from about 0.85 to 230 or more, so one mass stands for them only roughly. The polaron's mass is unsure, since at so strong a coupling it rises steeply with any error in α, and the carrier may trap itself. Another valley at the zone-boundary point k = (0, 0, 0.5), 0.06 eV further from the gap, is left out. None of these numbers for the holes counts as a value, since in some directions their band turns back short of the energy at which its mass is fitted, which can make the conductivity mass several times too light.", "The remaining notes are on the crystal's structure and ground state.", "The crystal lies 51 meV per atom above another structure of this formula, one from the Materials Project in space group I4_1/a.", "Without spin–orbit coupling, a wide gap in r²SCAN of an oxide of Bi is typically within about 10% of the measured edge of absorption."]}, "run_times": {"this_property": ["r²SCAN DFPT Γ-point phonons, permittivity and Born charges with their ground state (6 atoms, 100 k-points, further k-points of its own for the field's response): 8 s on 16 vCPUs (AMD EPYC).", "r²SCAN single point with band energies, 5 runs (6 atoms, 100 k-points): from 4 s (bands at 20 k-points) to 6 s (bands at 16 k-points) on 4 vCPUs (AMD EPYC), summing to 26 s.", "Together these used 3.9 vCPU-minutes."]}}